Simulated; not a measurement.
{"formula": "Sc2FeAl3", "space_group": "P6_3/mmc", "property": "altermagnetism and spin splitting", "method": {"name": "r²SCAN", "program": "dft", "known_error": "Its classing of a given order agreed with a second analysis for all 137 antiferromagnets in our tests, so it is as sure as the calculated order and structure."}, "notes": ["The remaining notes are on the crystal's structure and ground state.", "r²SCAN can give a metal moments that are too large, or that the real one lacks, and can choose the wrong order."], "caution": "The crystal's structure or ground state is in some doubt; see the notes after the results.", "values": {"is_altermagnet": false, "largest_spin_moment_within_a_sphere_μB": 2.54, "best_other_order_less_best_altermagnet_meV_per_magnetic_atom": -11}, "structure": {"cell": {"a": 5.311, "c": 8.407}, "sites": [["Sc", "4f", "1/3", "2/3", 0.0575], ["Fe", "2a", 0, 0, 0], ["Al", "6h", 0.8341, 0.6682, 0.25]], "relaxed_in": "r²SCAN", "starting_structure": "a calculated one from the Open Quantum Materials Database"}, "ground_state": {"method": "r²SCAN", "program": "dft", "energy_above_hull_meV_per_atom": 0, "magnetic_order": "antiferromagnetic"}, "notes_on_the_results": {"notes": ["In the calculated order, spins are opposed in all of the Fe–Fe pairs at 4.20 Å and in 2/3 at 5.31 Å. The real crystal's pattern can be another.", "It isn't an altermagnet, since a translation takes one spin's atoms to the other's, which makes the two spins' bands the same at every k-point. Of the orders that were searched, the best altermagnet lies 11 meV per Fe higher. That compares the best order of each sort on the structure and k-points of the search's rougher runs, and so leaves out what each gains by relaxing.", "The remaining notes are on the crystal's structure and ground state.", "In its magnetic order, a distortion strains the crystal by up to 0.2% and shifts atoms by up to 0.01 Å, which is averaged out in the structure that is given."]}}